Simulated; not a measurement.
{"material": "amorphous SiO₂/largely crystalline HfO₂ with an oxide layer of 75% Yb and 25% Mg", "family": "dipole layers between amorphous silica and largely crystalline hafnia", "design": {"dopant": "Mg", "codopant": "Yb", "share": 75}, "added_cations_1e14_per_cm2": {"Mg": 1.81, "Yb": 5.44}, "method": "Learned potentials made this structure. NEP89 quenched the two films, and PET-MAD relaxed them, and then, with every mass set to 25 u, melted the middle of the stack at 5000 K, held it at 3200 K for 4.5 ps, cooled it to 1400 K in 9 ps and then to 100 K, and relaxed it. r²SCAN in VASP at 420 eV (PAW, Γ point, dipole correction) then relaxed it for up to 12 steps, towards 0.12 eV/Å. Atoms tagged 0 stayed where the potentials put them, and those tagged 2 moved as one body. A threshold shift is the vacuum step of a blank, which is the same stack with a layer of HfO₂, less this stack's. The learned potential is poor for open 4f shells, so it melted Lu in place of Yb, and only the DFT relaxation tells the two apart. There Yb is trivalent, with its 4f electrons held in the core, so their levels are left out of the gap. Our DFT code has no PAW file of Eu, Gd or Yb with 4f in the core, so VASP calculated these cells. The undoped ones are our DFT code's.", "check_against_measurements": "This method missed its check: for six elements, differences between mean shifts were 0.32 V off, where 0.25 was allowed and predicting no change gives 0.44. That supports a large change's direction, and not its size. The other quantities are unchecked. No measured shift was compared for Yb.", "limits": "There is no silicon channel, gate metal or fixed charge, and the layer was put at the interface by hand. The potentials have no explicit long-range electrostatics. PET-MAD's energies favour large dipoles more than r²SCAN's do, so it probably exaggerates differences between layers. The slab's free faces can set its gap. The melt's height is fixed by an assumed volume for each oxide, which the added thickness mostly repeats.", "note": "This is one small glass. Its step scatters from glass to glass by 0.6 to 1.2 V, depending on the layer, so only the mean of many is a prediction. A state's shares are of its weight inside VASP's PAW spheres, and another division would give other shares.", "zero_of_the_shifts": "The blank only adds HfO₂ to HfO₂, which should shift nothing, yet its vacuum step lies 0.26 ± 0.05 V from that of the stack with no layer, for an unknown cause. So the zero of these shifts is unsure by about that much, and those from the blank were mostly more negative than the measured ones.", "threshold_shift_of_all_cells_V": {"mean": -0.277, "standard_error": 0.067, "cells": 126, "mean_from_the_stack_with_no_layer": -0.003}, "r2SCAN": {"vacuum_step_hafnia_less_silica_eV": -1.117, "slab_gap_eV": 4.279, "highest_filled_state_shares": {"Si": 0.0, "O": 0.89, "Hf": 0.04, "Yb": 0.07, "Mg": 0.0}, "lowest_empty_state_shares": {"Si": 0.0, "O": 0.16, "Hf": 0.83, "Yb": 0.01, "Mg": 0.0}, "threshold_shift_V": -1.188, "largest_force_left_eV_per_angstrom": 0.191, "dopants": {"Mg": {"effective_coordination_number": 4.32, "oxygen_bond_angstrom": 2.02, "share_of_its_oxygens_on_Si": 0.62, "share_of_its_oxygens_on_Hf": 0.5}, "Yb": {"effective_coordination_number": 5.09, "oxygen_bond_angstrom": 2.203, "share_of_its_oxygens_on_Si": 0.48, "share_of_its_oxygens_on_Hf": 0.59}}, "Si_O_Si_bridges": 38, "oxygens_on_one_Si": 20, "O_O_bonds": 0}, "structure_from_the_learned_potentials": {"cell_angstrom": [10.5, 10.5, 29.0], "elements": "Si O Si Si Si O O Si O O Si O O O O O Si O Si O O O O Si O Si Si O O O O Si O O O Si Si Si O O O Si Si Si Si O Si O O O O O O Si O O Si O O O O O O O O O Si O O Si O O Hf Hf O O O O Hf O Hf O O O O O O O Hf O O O O Hf Hf O O O Hf Hf O O Hf Hf O O O Hf O O O O O O O Hf Hf O Hf O O O O O O O O Hf O Hf O Hf Hf O O Hf O Hf O Hf O Hf Hf O Yb O Yb O O Yb O O O O O Yb O O Mg Yb Mg Yb O", "tags": "0001010000011000011101010110001101000011101101101010110000110100111010112122212111221112112122221221222122112211222122111122111212112112212211111111111111111111111", "positions_angstrom": [[4.517, 4.554, 6.249], [3.075, 4.313, 6.943], [4.161, 9.939, 6.267], [0.382, 6.308, 13.372], [8.043, 7.101, 6.332], [4.158, 0.664, 10.294], [4.951, 3.144, 5.593], [3.866, 0.668, 8.747], [1.1, 3.578, 8.609], [8.564, 9.489, 8.698], [5.426, 1.963, 6.61], [4.114, 7.021, 12.665], [9.693, 5.603, 12.494], [9.339, 2.092, 8.338], [1.422, 2.11, 6.502], [8.844, 5.83, 5.736], [1.598, 0.598, 7.083], [0.285, 7.879, 12.757], [4.974, 0.557, 11.666], [7.876, 9.012, 11.308], [9.036, 8.365, 6.394], [6.504, 5.472, 12.861], [6.899, 2.22, 7.175], [9.4, 9.32, 16.914], [2.257, 0.732, 8.561], [3.579, 8.531, 12.335], [8.865, 8.64, 10.086], [7.51, 6.721, 7.83], [4.508, 1.939, 7.964], [8.569, 0.456, 6.441], [2.431, 8.446, 11.194], [3.681, 0.138, 14.189], [5.689, 4.797, 7.356], [4.95, 9.329, 11.855], [2.621, 10.382, 6.047], [6.006, 6.187, 8.129], [9.541, 4.578, 6.451], [8.461, 1.982, 6.956], [3.8, 4.907, 16.812], [5.823, 6.236, 9.723], [10.432, 8.961, 10.382], [9.264, 9.726, 7.231], [6.813, 6.341, 14.246], [0.897, 7.965, 11.197], [1.624, 3.633, 7.056], [2.967, 9.286, 13.621], [8.87, 1.466, 13.711], [5.227, 0.574, 5.795], [8.684, 6.891, 10.337], [0.638, 4.596, 6.192], [0.245, 6.199, 14.949], [5.017, 7.252, 7.408], [0.075, 2.72, 20.232], [3.287, 5.843, 13.57], [9.304, 4.631, 8.085], [4.519, 5.859, 5.258], [5.155, 7.275, 5.781], [0.322, 10.137, 7.275], [2.897, 6.411, 15.055], [6.21, 1.507, 11.741], [6.736, 7.377, 5.397], [4.945, 10.304, 15.105], [4.384, 8.617, 5.36], [4.37, 9.854, 7.906], [0.692, 6.483, 10.524], [9.722, 4.129, 10.43], [9.782, 5.708, 10.858], [8.979, 3.137, 5.934], [3.994, 1.074, 12.898], [10.008, 3.449, 8.97], [7.232, 7.747, 13.5], [0.223, 2.172, 17.957], [3.784, 2.81, 22.221], [1.833, 5.931, 19.713], [9.027, 1.399, 21.736], [3.786, 1.438, 23.696], [2.037, 3.928, 21.919], [9.671, 1.969, 15.026], [0.285, 2.813, 22.217], [4.048, 4.431, 13.53], [3.889, 3.732, 18.595], [1.816, 5.733, 12.866], [5.533, 1.399, 21.735], [3.782, 6.698, 23.667], [4.463, 2.265, 17.209], [0.538, 7.735, 19.973], [8.017, 2.363, 19.349], [2.039, 9.184, 21.907], [5.99, 5.831, 19.656], [3.454, 2.472, 20.046], [7.285, 4.258, 23.74], [2.149, 6.823, 17.899], [3.781, 4.256, 23.742], [0.288, 8.068, 22.188], [5.533, 5.406, 23.305], [9.033, 3.925, 21.925], [9.015, 8.76, 15.397], [3.79, 9.494, 23.726], [9.037, 0.143, 23.313], [8.562, 9.322, 13.456], [5.532, 3.926, 21.93], [0.287, 4.258, 23.734], [7.287, 8.064, 22.192], [4.144, 0.2, 16.927], [0.284, 6.698, 23.659], [5.53, 6.653, 21.713], [10.444, 5.28, 19.871], [9.16, 6.844, 19.561], [5.542, 9.182, 21.91], [2.037, 6.658, 21.709], [0.482, 9.7, 16.85], [2.472, 0.564, 18.034], [7.282, 1.44, 23.697], [0.289, 9.495, 23.726], [0.286, 1.439, 23.687], [8.912, 0.616, 19.666], [3.789, 8.065, 22.189], [7.282, 6.698, 23.668], [9.525, 3.756, 18.624], [5.533, 7.196, 18.255], [7.962, 5.278, 19.266], [5.588, 6.711, 15.241], [9.029, 6.654, 21.71], [7.291, 9.495, 23.731], [5.702, 0.01, 18.099], [5.86, 4.038, 18.683], [0.421, 10.468, 19.728], [2.036, 5.406, 23.298], [10.175, 5.293, 17.285], [7.282, 2.812, 22.223], [1.734, 3.462, 15.707], [5.747, 9.085, 19.494], [9.034, 5.406, 23.3], [1.886, 4.248, 18.477], [7.326, 10.142, 20.179], [5.54, 0.144, 23.314], [2.04, 1.401, 21.734], [1.518, 5.228, 16.516], [9.037, 9.183, 21.908], [2.04, 0.144, 23.312], [3.856, 8.625, 20.04], [1.574, 1.617, 19.546], [4.223, 6.946, 16.647], [7.204, 7.614, 20.093], [6.443, 7.17, 11.459], [3.525, 8.798, 17.031], [0.824, 1.407, 16.159], [7.987, 5.639, 15.072], [8.258, 2.891, 13.226], [6.715, 2.337, 17.559], [9.77, 0.377, 12.886], [9.167, 7.903, 17.766], [8.617, 0.032, 17.647], [2.806, 1.041, 15.221], [8.334, 3.436, 17.017], [3.915, 3.248, 15.349], [7.642, 0.393, 14.088], [3.908, 5.42, 19.806], [9.227, 6.647, 16.149], [6.193, 3.264, 13.013], [8.4, 3.699, 15.142], [1.778, 9.006, 18.534], [6.082, 3.023, 15.088]]}, "structure_after_r2SCAN": {"cell_angstrom": [10.5, 10.5, 29.0], "elements": "Si O Si Si Si O O Si O O Si O O O O O Si O Si O O O O Si O Si Si O O O O Si O O O Si Si Si O O O Si Si Si Si O Si O O O O O O Si O O Si O O O O O O O O O Si O O Si O O Hf Hf O O O O Hf O Hf O O O O O O O Hf O O O O Hf Hf O O O Hf Hf O O Hf Hf O O O Hf O O O O O O O Hf Hf O Hf O O O O O O O O Hf O Hf O Hf Hf O O Hf O Hf O Hf O Hf Hf O Yb O Yb O O Yb O O O O O Yb O O Mg Yb Mg Yb O", "tags": "0001010000011000011101010110001101000011101101101010110000110100111010112122212111221112112122221221222122112211222122111122111212112112212211111111111111111111111", "positions_angstrom": [[4.517, 4.554, 6.249], [3.075, 4.313, 6.943], [4.161, 9.939, 6.267], [0.694, 6.251, 13.296], [8.043, 7.101, 6.332], [4.159, 0.62, 10.3], [4.951, 3.144, 5.593], [3.866, 0.668, 8.747], [1.1, 3.578, 8.609], [8.564, 9.489, 8.698], [5.426, 1.963, 6.61], [4.417, 6.926, 12.528], [9.965, 5.553, 12.472], [9.339, 2.092, 8.338], [1.422, 2.11, 6.502], [8.844, 5.83, 5.736], [1.598, 0.598, 7.083], [0.545, 7.821, 12.648], [5.269, 0.426, 11.459], [8.098, 8.976, 11.314], [9.036, 8.365, 6.394], [6.849, 5.326, 12.692], [6.899, 2.22, 7.175], [9.769, 9.088, 16.812], [2.257, 0.732, 8.561], [3.84, 8.407, 12.116], [9.016, 8.616, 10.05], [7.51, 6.721, 7.83], [4.508, 1.939, 7.964], [8.569, 0.456, 6.441], [2.657, 8.304, 11.015], [4.12, -0.06, 14.073], [5.689, 4.797, 7.356], [5.214, 9.192, 11.592], [2.621, 10.382, 6.047], [6.006, 6.187, 8.129], [9.541, 4.578, 6.451], [8.461, 1.982, 6.956], [4.27, 4.664, 16.666], [5.874, 6.215, 9.724], [10.614, 8.876, 10.24], [9.264, 9.726, 7.231], [7.192, 6.11, 14.122], [1.101, 7.885, 11.06], [1.624, 3.633, 7.056], [3.286, 9.212, 13.395], [9.241, 1.288, 13.562], [5.227, 0.574, 5.795], [8.829, 6.853, 10.315], [0.638, 4.596, 6.192], [0.627, 6.127, 14.878], [5.017, 7.252, 7.408], [0.541, 2.446, 20.091], [3.601, 5.714, 13.425], [9.304, 4.631, 8.085], [4.519, 5.859, 5.258], [5.155, 7.275, 5.781], [0.322, 10.137, 7.275], [3.272, 6.213, 14.952], [6.527, 1.345, 11.295], [6.736, 7.377, 5.397], [5.331, 9.966, 14.998], [4.384, 8.617, 5.36], [4.37, 9.854, 7.906], [0.839, 6.398, 10.414], [9.735, 4.106, 10.427], [9.928, 5.676, 10.842], [8.979, 3.137, 5.934], [4.557, 0.943, 12.865], [10.008, 3.449, 8.97], [7.646, 7.526, 13.413], [0.66, 1.917, 17.801], [4.248, 2.497, 22.076], [2.273, 5.672, 19.556], [9.491, 1.086, 21.591], [4.25, 1.125, 23.551], [2.5, 3.615, 21.774], [9.949, 1.806, 14.931], [0.749, 2.5, 22.072], [4.337, 4.3, 13.343], [4.317, 3.481, 18.418], [2.117, 5.71, 12.732], [5.996, 1.086, 21.59], [4.246, 6.385, 23.522], [4.967, 2.016, 17.042], [0.973, 7.45, 19.842], [8.486, 2.071, 19.451], [2.503, 8.872, 21.762], [6.412, 5.535, 19.536], [3.872, 2.21, 19.867], [7.748, 3.945, 23.595], [2.515, 6.554, 17.73], [4.245, 3.943, 23.596], [0.751, 7.755, 22.042], [5.996, 5.093, 23.16], [9.497, 3.612, 21.78], [9.297, 8.586, 15.322], [4.254, 9.181, 23.58], [9.501, -0.17, 23.168], [8.903, 9.146, 13.398], [5.996, 3.613, 21.784], [0.75, 3.945, 23.589], [7.751, 7.752, 22.047], [4.548, -0.056, 16.801], [0.747, 6.385, 23.514], [5.994, 6.34, 21.568], [10.877, 5.004, 19.653], [9.592, 6.548, 19.446], [6.005, 8.87, 21.765], [2.5, 6.345, 21.564], [0.839, 9.514, 16.685], [2.895, 0.285, 17.901], [7.745, 1.127, 23.552], [0.752, 9.182, 23.58], [0.75, 1.126, 23.542], [9.385, 0.281, 19.644], [4.252, 7.752, 22.044], [7.745, 6.385, 23.523], [9.924, 3.446, 18.498], [5.97, 6.891, 18.114], [8.39, 5.015, 19.069], [5.955, 6.508, 15.095], [9.492, 6.341, 21.565], [7.755, 9.182, 23.586], [6.059, -0.282, 18.035], [6.269, 3.667, 18.768], [0.871, 10.186, 19.593], [2.5, 5.093, 23.153], [10.533, 4.88, 17.062], [7.746, 2.499, 22.077], [2.177, 3.243, 15.537], [6.181, 8.759, 19.382], [9.498, 5.093, 23.155], [2.326, 3.999, 18.31], [7.765, 9.83, 20.063], [6.003, -0.169, 23.169], [2.504, 1.088, 21.589], [1.894, 4.977, 16.371], [9.5, 8.87, 21.763], [2.504, -0.169, 23.166], [4.333, 8.224, 19.941], [2.019, 1.351, 19.387], [4.632, 6.698, 16.523], [7.652, 7.31, 19.962], [6.657, 7.112, 11.427], [3.936, 8.539, 16.942], [1.206, 1.264, 15.942], [8.314, 5.357, 14.983], [8.639, 2.666, 12.968], [7.109, 1.871, 17.849], [10.181, 0.153, 12.845], [9.652, 7.632, 17.651], [8.993, -0.243, 17.631], [3.251, 0.829, 15.119], [8.576, 2.995, 17.021], [4.388, 3.056, 15.144], [7.972, 0.244, 13.914], [4.326, 5.165, 19.623], [9.577, 6.325, 16.069], [6.624, 3.106, 12.627], [8.434, 3.356, 15.132], [2.108, 8.748, 18.301], [6.453, 2.952, 14.665]]}, "run_times": ["melt and quench of 2 cells with the learned potential PET-MAD, 64 runs (163 atoms): 2,110 to 5,695 s each on 4 vCPUs (AMD EPYC, Intel Xeon).", "r²SCAN relaxation in VASP, 128 runs (163 atoms): 940 to 15,876 s each on 16 vCPUs (AMD EPYC, Intel Xeon).", "HSE06 single point in VASP, 4 runs (163 atoms): 1,570 to 2,206 s each on 16 vCPUs (AMD EPYC)."]}